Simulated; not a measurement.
{"formula": "Ti2PtIn", "space_group": "P4/mmm", "property": "orbital make-up of the electronic states", "method": {"name": "r²SCAN, with Löwdin's projections of the states", "program": "our DFT code", "known_error": "In our tests on 61 crystals, our DFT code and VASP agreed within 0.05 eV on a centre and 1 point on a share nine times in ten, but another choice of orbitals often changes a share by 10 to 60% of itself, and typically moves a centre by 0.1 eV, or by 0.3 for an early metal's d and 0.7 for a metal's p."}, "notes": ["Our DFT code projects the states on free atoms' orbitals, made orthogonal by Löwdin's method, and our own script averages over energy, so counts and shares are approximate.", "A shell's centre is the mean energy of the middle 80% of its filled states, over all its element's atoms, and its marks are the means around their 10% and 90% points. Its count includes its share of the bonds, so a formally empty shell has one too.", "Energies are from the Fermi level, and states are counted down to −12 eV, or −17 for Ti 3d, In 5s and In 5p. A shell may have gaps between its marks, so its centre is a mean and needn't be a level. Weight in a distant band can pull a mark far out, and the centre too.", "Densities of states are of both spins, and are converged to about 5%, except beside narrow peaks and in dips. Those at the Fermi level are averaged over about 0.1 eV, so beside a steep edge they take in its tail.", "The rest of the states lies in shells that aren't named, such as most elements' outer s, or in no orbital, as between the atoms. Most metals' empty p shells aren't projected on, so their neighbours' counts and shares take in part of that weight.", "These states are calculated without spin–orbit coupling, which would split In 5p and Pt 5d.", "The remaining notes are on the crystal's structure and ground state.", "r²SCAN can give a metal moments that are too large, or that the real one lacks, and can choose the wrong order."], "values": {"filled_shells": {"Ti 3d": {"electrons_per_atom": 2.9, "centre_eV": -1.67, "lower_mark_eV": -4.5, "upper_mark_eV": -0.3}, "Pt 5d": {"electrons_per_atom": 8.9, "centre_eV": -3.66, "lower_mark_eV": -4.7, "upper_mark_eV": -2.0}, "In 5s": {"electrons_per_atom": 1.2, "centre_eV": -6.53, "lower_mark_eV": -8.4, "upper_mark_eV": -2.0}, "In 5p": {"electrons_per_atom": 2.6, "centre_eV": -3.18, "lower_mark_eV": -6.0, "upper_mark_eV": -0.7}}, "states_at_the_fermi_level_per_eV_per_atom": 0.56, "mean_states_per_eV_per_atom_in_ranges_from_the_fermi_level": {"−1.5 to 0 eV": 0.83, "−0.3 to 0 eV": 0.74, "0 to 0.3 eV": 0.57, "0 to 1.5 eV": 0.83}, "shares_at_the_fermi_level_percent": {"Ti 3d": 64, "In 5p": 13, "Pt 5d": 11, "In 5s": 1, "the rest": 11}, "states_at_the_fermi_level_per_eV_per_atom_of_its_element": {"Ti 3d": 0.72, "Pt 5d": 0.25, "In 5s": 0.017, "In 5p": 0.28}}, "structure": {"cell": {"a": 4.057, "c": 4.16}, "sites": [["Ti", "2e", 0, 0.5, 0.5], ["Pt", "1a", 0, 0, 0], ["In", "1c", 0.5, 0.5, 0]], "relaxed_in": "r²SCAN", "starting_structure": "a calculated one from the Alexandria database"}, "ground_state": {"method": "r²SCAN", "program": "our DFT code", "energy_above_hull_meV_per_atom": 52, "magnetic_order": "antiferromagnetic"}, "notes_on_the_results": {"notes": ["Within 1.5 eV of the Fermi level the density of states, per eV and atom and averaged over about 0.1 eV, is highest (1.42) at the upper end of that range. Within 1.5 eV of the Fermi level it is lowest (0.54) at +0.10 eV."]}, "run_times": {"this_property": ["Our DFT code, r²SCAN single point with density of states (8 atoms, 405 k-points, 2,048-point k-mesh for the density of states, spin-polarised): 19 s on 16 vCPUs (AMD EPYC)."]}}